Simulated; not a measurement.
{"formula": "La2MoTe3O12", "space_group": "Pnma", "property": "spin–orbit splittings at the band edges", "method": {"name": "r²SCAN with spin–orbit coupling", "program": "dft", "known_error": "In our tests on 11 semiconductors with no atom heavier than tellurium, r²SCAN's split-off energies were typically 5% under the measured ones (in Carrier and Wei, arXiv:cond-mat/0403409), while its gaps are usually too narrow, and its spin splittings have had only one test against measurement (Sakano et al., arXiv:1205.3005)."}, "notes": ["The bands, and so the gap, were made self-consistent with spin–orbit coupling, with no atom moved.", "The crystal has an inversion, which with time reversal keeps every level twofold, so no band's spins are split.", "Coordinates of k are in the reciprocal axes of the conventional cell.", "The remaining notes are on the crystal's structure and ground state.", "In a wide-gap oxide of Ti, V, Nb, Ta, Mo or W, the gap in r²SCAN is typically 0 to 15% below the measured edge of absorption, by our tests."], "values": {"r²SCAN_gap_without_the_coupling_eV": 3.97, "r²SCAN_gap_with_the_coupling_eV": 3.95, "valence_top_at": "near k = (0, 0.42, 0.17)", "conduction_bottom_at": "near k = (0.08, 0, 0)", "valence_spin_splitting_meV": 0, "valence_spin_splitting_coefficient_α_eV_Å": 0, "conduction_spin_splitting_meV": 0, "conduction_spin_splitting_coefficient_α_eV_Å": 0}, "structure": {"cell": {"a": 7.378, "b": 11.71, "c": 13.64}, "sites": [["La", "8d", 0.0944, 0.084, 0.1303], ["Mo", "4c", 0.3566, 0.25, 0.5952], ["Te", "4c", 0.0345, 0.25, 0.3801], ["Te", "8d", 0.1563, 0.5446, 0.3785], ["O", "4c", 0.0126, 0.25, 0.2433], ["O", "4c", 0.1215, 0.25, 0.5834], ["O", "4c", 0.2886, 0.25, 0.0873], ["O", "4c", 0.4503, 0.25, 0.4737], ["O", "8d", 0.0246, 0.5684, 0.6003], ["O", "8d", 0.0719, 0.6274, 0.1609], ["O", "8d", 0.1764, -0.0024, 0.9725], ["O", "8d", 0.2271, 0.5406, 0.7813]], "relaxed_in": "r²SCAN", "starting_structure": "a measured one from the Crystallography Open Database"}, "ground_state": {"method": "r²SCAN", "program": "dft", "energy_above_hull_meV_per_atom": 0, "magnetic_order": "none"}, "notes_on_the_results": {"notes": ["Without the coupling, neither edge is a threefold level that lies clear of the other bands, so no split-off energy is given."]}, "run_times": {"this_property": ["r²SCAN+SOC single point with band energies (72 atoms, 12 k-points, with a search for the band edges over many further k-points): 2.4 min on 16 vCPUs (AMD EPYC)."]}}